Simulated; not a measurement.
{"formula": "BiInS2", "space_group": "C2/m", "property": "lattice thermal conductivity", "of": {"temperature_K": 600}, "method": {"name": "the phonons' Boltzmann equation by relaxation times, with three-phonon and isotope scattering but none by electrons, and wave-like tunnelling between branches, on forces from r²SCAN+rVV10", "program": "The DFT code and phono3py 4.13, with our own scripts for the force constants", "known_error": "In our tests near 300 K, some in PBEsol, crystals that were too anharmonic for this method or had imaginary modes came out at 0.3 to 4 times the measured value."}, "notes": ["The crystal is taken as perfectly ordered, and any mixing of its elements on one kind of site, as in a solid solution, would usually lower the conductivity, and greatly if their masses differ widely.", "The supercells' electrons are smeared by 0.2 eV, which weakens any anomaly that comes from the Fermi surface.", "Wavevectors q are in the reciprocal axes of the conventional cell.", "The vibrations are calculated without spin–orbit coupling, which can shift them with such heavy atoms."], "caution": "Some of these results are doubtful; see the notes after them.", "values": {"conductivity_W_per_m_K": null}, "structure": {"cell": {"a": 16.721, "b": 3.987, "c": 6.389, "beta": 91.21}, "sites": [["Bi", "4i", 0.2466, 0, 0.6823], ["In", "2a", 0, 0, 0], ["In", "2d", 0, 0.5, 0.5], ["S", "4i", 0.0852, 0, 0.6631], ["S", "4i", 0.4156, 0, 0.828]], "relaxed_in": "r²SCAN+rVV10", "starting_structure": "a calculated one from the Alexandria database"}, "ground_state": {"method": "r²SCAN+rVV10", "program": "dft", "energy_above_hull_meV_per_atom": 32, "magnetic_order": "none"}, "notes_on_the_results": {"notes": ["The conductivity isn't settled, since the fitted force constants give imaginary phonons, among them one of 9i cm⁻¹ at q = (0, 5/17, 5/11) (in the Brillouin zone of C2/m), with 98% of its kinetic energy on Bi, which may be the fit's error or a real instability.", "With the imaginary modes simply left out, phono3py gives 0.62 W/(m K) at 600 K, as a mean over directions, with principal values from 0.51 to 0.71. That is by relaxation times and tunnelling, and without four-phonon scattering. It may be far off, and counts as no value. In our test in DFT, five real crystals with modes of up to 110i cm⁻¹ came out at 0.3 to 1.9 times their measured conductivities.", "In r²SCAN+rVV10 the crystal has no gap, or one of under 0.1 eV. Heat that electrons carry, which is most of a good metal's, is left out, and so is their scattering of phonons. In our test, InAs, InSb and black phosphorus, whose calculated gaps are under 0.1 eV, came within 13% of their measured conductivities. Cu, TiC and θ-TaN came within 15% of the lattice's part in published calculations that have that scattering, but W was 4 times as high. Al was about 2 to 3.5 times as high as published even without it. TiN, HfN, TaC and NbC, which were checked for their high values, were 4 to 9 times as high as published lattice parts.", "Its harmonic spectrum, by frozen waves, leaves it unsettled whether any mode is imaginary. The lowest came out at 7i cm⁻¹ at q = (1/4, 1/4, −1/2).", "The remaining notes are on the crystal's structure and ground state.", "Spin–orbit coupling takes the ground state's density of states at the Fermi level from 0.03 to 0.06 per eV per atom."]}, "run_times": {"this_property": ["Drawing of randomly displaced supercells: 1 s on 4 vCPUs (AMD EPYC).", "r²SCAN+rVV10 single point, 182 runs: from 11 s (24 atoms, 24 k-points) to 40 s (40 atoms, 48 k-points) on 16 vCPUs (AMD EPYC), summing to 58 min.", "phono3py, harmonic phonons, after a fit of force constants to given forces (8 atoms, 1,122 q-points): 45 s on 16 vCPUs (AMD EPYC).", "phono3py, phonon Boltzmann transport by relaxation times with three-phonon scattering, after a fit of force constants to given forces (8 atoms, 1,122 q-points): 3.4 min on 16 vCPUs (AMD EPYC).", "Together these used 17 vCPU-hours."]}}